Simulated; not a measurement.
{"formula": "CaI2", "space_group": "P-3m1", "property": "an insulator's quasiparticle gap, as photoemission measures it", "method": {"name": "G₀W₀, starting from the crystal as relaxed in r²SCAN+rVV10", "program": "dft", "settings": {"start": "HSE06"}, "as_run": ["G₀W₀ from HSE06, by the DFT code, on the structure that r²SCAN+rVV10 relaxed in the DFT code, with the screening's full dependence on frequency and without spin–orbit coupling or phonons."], "by_quantity": ["band gap, least direct gap: G₀W₀ from HSE06"], "in_general": "One step of many-body perturbation theory corrects a starting functional's band edges for screened exchange and correlation. Excitons, phonons and spin–orbit coupling, which usually lower absorption edges, are left out. Started from r²SCAN it averaged 0.1 eV above 24 simple solids' measured gaps, and started from HSE06 0.3, scattering by 0.2. From r²SCAN, shallow filled d levels left gaps too narrow, by 1.4 eV in CuCl and 0.5 in ZnO, probably partly because our basis is incomplete. The DFT code calculates the quasiparticle levels. Our own scripts extrapolate them in plane waves and k-points, interpolate the corrections onto the crystal's denser bands, and for heavy atoms may estimate spin–orbit coupling from its effect in r²SCAN."}, "notes": ["G₀W₀ from HSE06, by the DFT code, on the structure that r²SCAN+rVV10 relaxed in the DFT code, with the screening's full dependence on frequency and without spin–orbit coupling or phonons."], "structure": {"cell": {"a": 4.468, "c": 6.973}, "sites": [["Ca", "1a", 0, 0, 0], ["I", "2d", "1/3", "2/3", 0.2541]], "relaxed_in": "r²SCAN+rVV10", "starting_structure": "a calculated one from the Materials Project"}, "values": {"band_gap_by_G₀W₀_from_HSE06_in_eV": 6.12, "least_direct_gap_by_G₀W₀_from_HSE06_in_eV": 6.4, "excess_of_the_least_direct_gap_over_the_band_gap_by_G₀W₀_from_HSE06_in_eV": 0.28}, "notes_on_the_results": {"notes": ["Band gap by G₀W₀: 6.12 eV, indirect, from Γ to M. The least direct gap is 6.40 eV, at Γ.", "In HSE06, G₀W₀'s two edge states lie 4.55 eV apart. With bare exact exchange in place of HSE06's exchange and correlation they would lie 11.0 eV apart, so screening takes back 4.9 eV. The quasiparticles' weights Z are 0.82 at the top and 0.83 at the bottom.", "Convergence: 64 k-points, with the screening and the empty bands cut off at 100 eV, give an unconverged 6.07 eV. Extrapolating the mesh, from 32 and 64 points, changes that by −0.01 eV. Extrapolating the basis, by runs with harder PAW files and cutoffs of up to 260 eV on a coarser mesh, from r²SCAN, and by a remainder that is fitted to higher cutoffs in small cells, changes it by +0.06 eV. The numerical error is about ±0.06 eV, mostly from the basis.", "Spin–orbit coupling narrows r²SCAN's gap by 0.28 eV."], "on_the_method": {"caveats": ["The numerical error is about ±0.06 eV, mostly from the basis."], "uncertainty_of_the_calculation": {"band gap": "0.06 eV"}}}, "run_times": {"this_calculation": ["G₀W₀@HSE06 quasiparticle energies with their ground state, 2 runs (3 atoms, 296 bands, 100 eV screening cutoff): 1.9 min (32 k-points) and 3.6 min (4×4×4 k-mesh) on 4 vCPUs (AMD EPYC).", "G₀W₀@r²SCAN quasiparticle energies with their ground state, 4 runs (3 atoms, 2×2×2 k-mesh): from 9 s (296 bands, 100 eV screening cutoff) to 3.1 min (1,170 bands, 260 eV screening cutoff) on 4 vCPUs, summing to 4.7 min.", "r²SCAN+rVV10 single point with band energies (3 atoms, 100 k-points, bands at 9 k-points): 5 s on 4 vCPUs (Intel Xeon).", "r²SCAN single point, 2 runs (3 atoms): 3 s (100 k-points) and 3 s (450 k-points) on 4 vCPUs.", "r²SCAN single point with band energies, 3 runs (3 atoms, 100 k-points): from 3 s (bands at 69 k-points) to 4 s (bands at 34 k-points) on 4 vCPUs, summing to 10 s.", "r²SCAN+SOC single point with band energies (3 atoms, 100 k-points, with a search for the band edges over many further k-points): 13 s on 16 vCPUs (AMD EPYC).", "Together these used 46 vCPU-minutes."]}}